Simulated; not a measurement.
{"formula": "Cu2OF2", "space_group": "Fddd", "property": "refractive index and optical absorption", "method": {"name": "r²SCAN by independent particles, moved to HSE06's gap, without excitons, local fields, phonons or spin–orbit coupling", "program": "our DFT code", "known_error": "We have no test on magnets, and in our tests on 54 other crystals with direct gaps over 1.2 eV, it missed the refractive index measured below the gap by 3% on average."}, "notes": ["The onsets share the error of HSE06's gap. In our tests on nine magnetic oxides of copper, HSE06's gap was always wider than the measured one, by 1.4 eV on average.", "The remaining notes are on the crystal's structure and ground state.", "r²SCAN can choose the wrong magnetic order, or give one to a crystal that really has none."], "caution": "Some of these results are doubtful; see the notes after them.", "values": {"refractive_index_at_long_wavelengths": 1.69, "electronic_permittivity": 2.87, "refractive_index_at_589_nm": 1.74, "refractive_index_at_589_nm_by_polarisation": {"along a": 1.61, "along b": 1.8, "along c": 1.8}, "birefringence_at_long_wavelengths": 0.162, "birefringence_at_589_nm": 0.184, "abbe_number": 20, "onset_of_direct_absorption_at_1_per_μm_eV": 4.24, "onset_above_band_gap_eV": 0.12, "onset_of_direct_absorption_at_10_per_μm_eV": 4.38, "direct_absorption_at_589_nm_per_μm": 0, "efficiency_of_an_ideal_solar_cell_0.5_μm_thick_by_direct_absorption_percent": 0.0}, "structure": {"origin_choice": 2, "cell": {"a": 6.073, "b": 9.506, "c": 10.117}, "sites": [["Cu", "16c", 0, 0, 0], ["O", "8a", 0.125, 0.125, 0.125], ["F", "16g", 0.125, 0.125, 0.3802]], "relaxed_in": "r²SCAN", "starting_structure": "a calculated one from the Materials Project"}, "ground_state": {"method": "r²SCAN", "program": "our DFT code", "energy_above_hull_meV_per_atom": 70, "magnetic_order": "antiferromagnetic"}, "repeats": [{"of": "an absorption spectrum", "report": ["Optical spectrum by independent particles, in VASP with r²SCAN, on the structure that r²SCAN relaxed in our DFT code, without excitons, local fields, phonons or spin–orbit coupling. It takes from our DFT code what the highest bands add to ε₁. VASP's own direct gap at our DFT code's k-point is 1.47 eV, against 1.47 in our DFT code. VASP's spectrum is moved to the first run's gaps in HSE06, which weren't repeated here.", "It gives: Kane energy of the transition across the least direct gap, 0.00 eV; photon energy at which absorption reaches 1 per μm, 4.25 eV; height of the onset of absorption above the band gap, 0.13 eV; absorption coefficient at 589 nm, 0.00 per μm; spread of the onset of absorption between polarisations, 0.03 eV; refractive index at 589 nm, 1.74; birefringence at 589 nm, 0.185; electronic permittivity by independent particles, 2.88; Abbe number, 20.1; long-wave birefringence by independent particles, 0.163; limiting solar efficiency of a film 500 nm thick, 0.0%."]}], "notes_on_the_results": {"notes": ["Every transition is moved up by 2.68 eV, which makes the least direct gap 4.15 eV, as in HSE06. The band gap in HSE06 is 4.12 eV, and without phonons nothing is absorbed between the two.", "The transition across r²SCAN's least direct gap is forbidden or nearly so: its Kane energy 2|p|²/m is under 0.01 eV. No transition at that point up to 3.0 eV higher has a mean Kane energy of 1 eV.", "The polarisations' onsets lie close together: their spread, from where one reaches 1 per μm to where all do, is 0.05 eV.", "Up to 11 eV, the mean ε₂, smoothed by 0.1 eV, has peaks of 3.7 at 4.8 eV, 2.8 at 5.4 eV, 1.8 at 7.8 eV and 2.2 at 8.8 eV.", "The shift exceeds the gap that it corrects, so the strength of the absorption near the edge is uncertain. Where that absorption is strong, the index is uncertain too, even at long wavelengths. In a magnet one shift for all transitions is crude, and those within an ion's own shell, which colour many such crystals, are missing. Its magnetic order, with its orbitals, has less symmetry than the given structure, and so adds to any difference between polarisations. Domains, or warmth, would average that part out.", "The remaining notes are on the crystal's structure and ground state.", "The crystal lies 70 meV per atom above another structure of this formula, one from our own calculations in space group C2/c.", "Without a U, the gap in r²SCAN of a compound with moments on an open d shell can be several times too narrow."]}, "run_times": {"this_property": ["Our DFT code, HSE06 single point with band energies (20 atoms, 36 k-points, bands at 5 k-points, spin-polarised): 68 s on 16 vCPUs (AMD EPYC).", "Our DFT code, r²SCAN single point with independent-particle optics (20 atoms, 128 k-points, 178 bands, k·p interpolation between the k-points, spin-polarised): 76 s on 16 vCPUs (AMD EPYC).", "Our DFT code, r²SCAN single point with independent-particle optics (20 atoms, 128 k-points, 1 k-point for the optics, 27 empty bands, spin-polarised): 72 s on 16 vCPUs (AMD EPYC).", "Together these used 58 vCPU-minutes."]}}